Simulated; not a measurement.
{"formula": "Ca2MgCu4Ge3", "space_group": "P-4m2", "property": "Bader charges", "method": {"name": "r²SCAN, with Bader's analysis of the density", "program": "our DFT code", "known_error": "In our tests on over 100 crystals, our DFT code's and VASP's mean charges of an element differed by 0.01 e in the median, and by about 0.3 e at most, in perchlorates, where our DFT code's match a calculation with all the electrons."}, "notes": ["Sites are numbered by element in the order of the structure's list, and are given only where an element's atoms differ by 0.05 e or more.", "A Bader charge is not an oxidation state: in a salt it's usually smaller, and in an alloy it also counts how the atoms share the space.", "Our own script averages the atoms' charges, and gives any maximum of the density on a bond between two like atoms of a non-metal or metalloid to those atoms.", "Electrons between the atoms, as in an electride, count as an atom's unless the density has a maximum there."], "values": {"mean_charges_e": {"Ca": 1.4, "Mg": 1.49, "Cu": -0.53, "Ge": -0.73}, "charges_of_unlike_sites_e": {"Cu1": -0.19, "Cu2": -0.17, "Cu3": -0.88, "Ge1": -0.98, "Ge2": -0.6}, "mean_basin_volumes_Å3": {"Ca": 13.8, "Mg": 6.7, "Cu": 18.4, "Ge": 22.9}}, "structure": {"cell": {"a": 4.136, "c": 10.321}, "sites": [["Ca", "2g", 0, 0.5, 0.265], ["Mg", "1a", 0, 0, 0], ["Cu", "1c", 0.5, 0.5, 0.5], ["Cu", "1d", 0, 0, 0.5], ["Cu", "2g", 0, 0.5, 0.8574], ["Ge", "1b", 0.5, 0.5, 0], ["Ge", "2g", 0, 0.5, 0.6282]], "relaxed_in": "r²SCAN", "starting_structure": "a calculated one from the Alexandria database"}, "ground_state": {"method": "r²SCAN", "program": "our DFT code", "energy_above_hull_meV_per_atom": 52, "magnetic_order": "none"}, "run_times": {"this_property": ["Our DFT code, r²SCAN single point with Bader charges (10 atoms, 486 k-points): 48 s on 4 vCPUs (AMD EPYC)."]}}